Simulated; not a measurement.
{"reaction": "TiCp2Me2 + H2 → TiCpHMe2 + CpH", "what": "Exchange of Cp in bis(cyclopentadienyl)dimethyltitanium with H2, in the gas", "ligands": {"Cp": "cyclopentadienyl", "Me": "methyl"}, "about": "Each species is calculated as one uncharged molecule in vacuum, in its lowest form found, whatever its form in a real solid, liquid or vapour. Molecules are chosen to fill series, and some have never been made.", "series": ["Exchange of Cp in TiCp2Me2 with a co-reactant, in the gas"], "method": {"program": "The DFT code, in Gaussian basis sets, with all electrons and scalar relativity (X2C).", "structures": "Shapes, conformers and spins were searched with the learned potential OrbMol-v2. The lowest few of each spin were then relaxed in PBE0-D3(BJ), which also gave the harmonic vibrations. That used x2c-TZVPPall on C and H, and the energies' basis on other atoms.", "energies": "Single points on those structures, each with a search for lower electronic states, in x2c-TZVPPall (quadruple zeta from K on) with added diffuse functions, and with no counterpoise correction. Open shells are unrestricted, and so is a singlet where that lowers it. Each species has the spin that is lowest in ωB97M-V, which is the main method. ωB97M(2) is a double hybrid.", "CCSD(T)": "On restricted Hartree–Fock orbitals, in x2c-TZVPPall, plus MP2's change on going to x2c-QZVPPall with added diffuse functions. Hf to Hg instead have cc-pwCVTZ-PP and cc-pwCVQZ-PP, with core potentials. The valence is correlated, with any shells just under it, and the rest is frozen. It isn't extrapolated to a complete basis.", "thermal_terms": "An ideal gas at 1 bar, of rigid rotors with PBE0-D3(BJ)'s unscaled harmonic vibrations. The entropy of modes under about 100 cm⁻¹ is damped by Grimme's formula. Only one conformer counts, so entropies and free energies of floppy molecules are rough. All the methods share these terms, and the spin–orbit shift.", "charges_and_bond_orders": "Intrinsic charges and spin populations come from the DFT code's own form of intrinsic atomic orbitals, and bond orders are Wiberg–Mayer indices in similar orbitals.", "spin_orbit_coupling": "Only degenerate radicals' first-order lowering is counted, from their PBE0 orbitals, or for a free atom from the DFT code's built-in PBE atom."}, "check_against_measurements": "This reaction counts as unchecked, as the check had too few cases like it. On 30 measured exchange enthalpies (nearly all the mean, per ligand, of replacing all of a centre's halides, methyls or hydrides with HF or water), ωB97M-V is off by a mean of 5 kJ/mol (11%), and passes the marks that were set beforehand.", "check_of_the_search": "Of 139 random reactions that were searched again, with 2.5 times the effort and other random starts, 0 of 263 species and 2 of 32 saddles came out over 4 kJ/mol lower. The largest fall in a barrier was 41 kJ/mol (13%). The reaction enthalpies moved by a mean of 0.1 kJ/mol (0.04%). That leaves out 1 whose repeat hadn't ended.", "products_less_reactants": {"enthalpy_at_298_K_kJ_per_mol": {"ωB97M-V": 160.5, "PBE0-D3(BJ)": 161.3, "r²SCAN-D4": 167.5, "ωB97M(2)": 189.2, "CCSD(T)": 182.9}, "agreement": "The 5 values agree on its sign. They span 29 kJ/mol, or 18% of ωB97M-V's.", "its_parts_kJ_per_mol": {"ωB97M-V electronic energy": 162.1, "spin–orbit shift": 0.0, "PBE0-D3(BJ) zero-point energy": 0.3, "heating to 298 K": -1.8}, "PBE0-D3(BJ)_entropy_at_298_K_J_per_mol_K": 98, "ωB97M-V_Gibbs_energy_at_1_bar_kJ_per_mol": {"298 K": 131, "500 K": 113, "700 K": 96}, "D3(BJ)_dispersion's_part_of_PBE0's_value_kJ_per_mol": 25.2}, "barrier": {"path": "One step, in the reactant's spin, in which one molecule of the co-reactant binds to the centre, and passes a hydrogen to the leaving ligand's donor atom. No other mechanism was searched, and one may be faster.", "search": "It's the lowest found in 24 tries with the learned potential OrbMol-v2, refined in PBE0-D3(BJ). Only the potential's own saddle, which lies close by, was followed downhill to both sides.", "check_against_measurements": "This kind of step is unchecked, as the check had no such case. A check on 9 measured activation energies (of β-hydride elimination from alkyls of B, Al and Ga, and of the decay of SiH4, Si2H6 and GeH4) missed its marks, as only 5 gave a saddle in PBE0. With ωB97M-V added for such saddles, 9 of the same cases give one, and ωB97M-V is off by a mean of 10 kJ/mol (6.3%), and most on Si2H6, whose saddle lies under its products. Its changes between like molecules are 83% off, and too few are clear for a verdict.", "from_the_separate_reactants_to_the_saddle_without_tunnelling": {"enthalpy_at_298_K_kJ_per_mol": {"ωB97M-V": 220.4, "PBE0-D3(BJ)": 197.2, "r²SCAN-D4": 199.3, "ωB97M(2)": 234.5, "CCSD(T)": 225.6}, "agreement": "The 5 values agree on its sign. They span 37 kJ/mol, or 17% of ωB97M-V's.", "its_parts_kJ_per_mol": {"ωB97M-V electronic energy": 224.4, "spin–orbit shift": 0.0, "PBE0-D3(BJ) zero-point energy": 0.3, "heating to 298 K": -4.4}, "PBE0-D3(BJ)_entropy_at_298_K_J_per_mol_K": -89, "ωB97M-V_Gibbs_energy_at_1_bar_kJ_per_mol": {"298 K": 247, "500 K": 267, "700 K": 289}, "D3(BJ)_dispersion's_part_of_PBE0's_value_kJ_per_mol": -0.1}, "saddle_in_PBE0-D3(BJ)": {"imaginary_wavenumber_cm⁻¹": 749, "breaking": [{"bond": "H–H", "length_Å": 1.087, "order": 0.32}, {"bond": "Ti–C", "length_Å": 2.517, "order": 0.28}], "forming": [{"bond": "C–H", "length_Å": 1.355, "order": 0.45}, {"bond": "Ti–H", "length_Å": 1.769, "order": 0.47}], "moving_hydrogen's_intrinsic_charge_e": 0.14, "centre's_intrinsic_charge_e": 1.26, "atoms_Å": "Ti 0.000 0.000 0.000; C 1.810 -1.443 0.391; C 1.086 -1.973 -0.698; C -0.194 -2.341 -0.228; C -0.264 -2.039 1.147; C 0.975 -1.483 1.526; H 2.813 -1.054 0.357; H 1.441 -2.069 -1.711; H -0.988 -2.763 -0.823; H -1.119 -2.178 1.788; H 1.223 -1.107 2.507; C -2.009 -0.062 -1.514; C -2.136 -0.764 -2.804; C -2.529 0.130 -3.741; C -2.746 1.412 -3.107; C -2.490 1.301 -1.782; H -2.366 -0.568 -0.619; H -1.880 -1.801 -2.966; H -2.658 -0.070 -4.795; H -3.066 2.309 -3.618; H -2.574 2.078 -1.039; C -1.372 0.836 1.372; H -0.854 0.919 2.334; H -1.619 1.851 1.040; H -2.307 0.298 1.544; C 1.452 1.483 0.162; H 0.934 2.394 -0.161; H 1.701 1.588 1.225; H 2.374 1.390 -0.411; H 0.390 0.297 -1.699; H -0.682 0.117 -1.719"}}, "rates": {"method": "Transition-state theory for this one path, with no tunnelling or recrossing, for a free precursor molecule in 100 Pa of the co-reactant. It's capped where the step or its reverse would outrun the collisions of hard spheres 5 Å across. It's the forward rate alone, in the high-pressure limit, so a small molecule at a reactor's pressure can be far slower, and a surface far faster. The rates aren't checked against measurements, and an error of 10 kJ/mol changes one 8-fold at 300 °C. The methods share their entropies, whose error can be tenfold too, and isn't in the spread.", "200 °C": {"log10_of_the_rate_per_s": {"ωB97M-V": -19.2, "PBE0-D3(BJ)": -16.6, "r²SCAN-D4": -16.9, "ωB97M(2)": -20.8, "CCSD(T)": -19.8}, "spread_across_methods_in_powers_of_ten": 4.1, "in_ωB97M-V": {"set_by": "the saddle", "ΔH_kJ_per_mol": 219, "log10_of_the_prefactor_of_exp(−ΔH/RT)_per_s": 4.9}}, "300 °C": {"log10_of_the_rate_per_s": {"ωB97M-V": -15.0, "PBE0-D3(BJ)": -12.9, "r²SCAN-D4": -13.1, "ωB97M(2)": -16.3, "CCSD(T)": -15.5}, "spread_across_methods_in_powers_of_ten": 3.4, "in_ωB97M-V": {"set_by": "the saddle", "ΔH_kJ_per_mol": 218, "log10_of_the_prefactor_of_exp(−ΔH/RT)_per_s": 4.9}}, "400 °C": {"log10_of_the_rate_per_s": {"ωB97M-V": -12.0, "PBE0-D3(BJ)": -10.2, "r²SCAN-D4": -10.4, "ωB97M(2)": -13.1, "CCSD(T)": -12.4}, "spread_across_methods_in_powers_of_ten": 2.9, "in_ωB97M-V": {"set_by": "the saddle", "ΔH_kJ_per_mol": 218, "log10_of_the_prefactor_of_exp(−ΔH/RT)_per_s": 4.9}}}, "species": [{"species": "TiCp2Me2", "name": "bis(cyclopentadienyl)dimethyltitanium", "formula": "C12H16Ti", "spin": "singlet", "starts_relaxed": {"by the learned potential": 32, "by DFT, until clearly higher": 1}, "in_PBE0-D3(BJ)": {"bonds_to_the_centre": [{"ligand": "Cp", "count": 2, "binds": "by 5 of its 5 possible donor atoms", "distances_Å": {"Ti–C": [2.365, 2.377, 2.396, 2.401, 2.41]}, "sum_of_those_bonds'_orders": 1.2, "ligand's_intrinsic_charge_e": -0.28}, {"ligand": "Me", "count": 2, "distances_Å": {"Ti–C": 2.148}, "bond_order": 0.8, "relaxed_force_constant_N_per_m": 155, "ligand's_intrinsic_charge_e": -0.35}], "angles_degrees": {"C–Ti–C": [92], "C–Ti–Cp": [105, 106], "Cp–Ti–Cp": [135]}, "centre's_charge_e": {"intrinsic": 1.25, "Bader": 1.82}, "dipole_moment_D": 1.71, "highest_filled_level_eV": -6.64, "orbital_gap_eV": 5.25, "zero_point_energy_kJ_per_mol": 635.1, "entropy_at_298_K_J_per_mol_K": 463, "strongest_harmonic_infrared_bands_[cm⁻¹,km/mol]": [[836, 298], [1048, 38], [3027, 48], [3111, 31], [3129, 55]], "atoms_Å": "Ti 0.000 0.000 0.000; C 2.167 -1.033 0.050; C 1.310 -1.856 -0.700; C 0.302 -2.339 0.166; C 0.554 -1.825 1.451; C 1.698 -1.013 1.378; H 3.016 -0.487 -0.329; H 1.402 -2.078 -1.750; H -0.505 -3.001 -0.103; H -0.042 -2.000 2.331; H 2.116 -0.437 2.187; C -2.225 0.127 -0.894; C -1.474 -0.725 -1.720; C -0.451 0.043 -2.321; C -0.589 1.371 -1.875; C -1.677 1.420 -0.989; H -3.057 -0.163 -0.271; H -1.644 -1.779 -1.867; H 0.293 -0.317 -3.014; H 0.046 2.199 -2.144; H -2.006 2.288 -0.441; C -1.099 0.434 1.794; H -0.414 0.478 2.644; H -1.600 1.400 1.703; H -1.861 -0.319 2.014; C 1.241 1.737 0.239; H 0.617 2.633 0.272; H 1.805 1.672 1.171; H 1.959 1.858 -0.578"}}, {"species": "H2", "name": "hydrogen", "formula": "H2", "smiles": "[H][H]", "spin": "singlet"}, {"species": "TiCpHMe2", "name": "(cyclopentadienyl)hydridodimethyltitanium", "formula": "C7H12Ti", "spin": "singlet", "starts_relaxed": {"by the learned potential": 24, "by DFT, until clearly higher": 2}, "in_PBE0-D3(BJ)": {"bonds_to_the_centre": [{"ligand": "Cp", "count": 1, "binds": "by 5 of its 5 possible donor atoms", "distances_Å": {"Ti–C": [2.351, 2.353, 2.359, 2.363, 2.369]}, "sum_of_those_bonds'_orders": 1.19, "ligand's_intrinsic_charge_e": -0.27}, {"ligand": "H", "count": 1, "distances_Å": {"Ti–H": 1.714}, "bond_order": 0.82, "relaxed_force_constant_N_per_m": 162, "ligand's_intrinsic_charge_e": -0.3}, {"ligand": "Me", "count": 2, "distances_Å": {"Ti–C": 2.069}, "bond_order": 0.86, "relaxed_force_constant_N_per_m": 182, "ligand's_intrinsic_charge_e": -0.36}], "angles_degrees": {"C–Ti–C": [104], "C–Ti–Cp": [116], "C–Ti–H": [106, 107], "Cp–Ti–H": [107]}, "centre's_charge_e": {"intrinsic": 1.3, "Bader": 1.89}, "dipole_moment_D": 1.51, "highest_filled_level_eV": -7.33, "orbital_gap_eV": 5.75, "zero_point_energy_kJ_per_mol": 418.0, "entropy_at_298_K_J_per_mol_K": 418, "strongest_harmonic_infrared_bands_[cm⁻¹,km/mol]": [[483, 81], [596, 50], [656, 63], [835, 164], [1694, 296]], "atoms_Å": "Ti 0.000 0.000 0.000; C -0.880 1.813 1.235; C -0.328 2.346 0.051; C 1.061 2.105 0.082; C 1.366 1.425 1.276; C 0.162 1.244 1.991; H -1.927 1.798 1.493; H -0.872 2.836 -0.739; H 1.763 2.351 -0.701; H 2.343 1.081 1.576; H 0.053 0.737 2.937; H -0.887 0.324 -1.430; C -1.078 -1.413 1.060; H -0.489 -1.896 1.846; H -1.289 -2.163 0.283; H -2.025 -1.076 1.485; C 1.715 -0.995 -0.593; H 2.221 -1.493 0.240; H 2.447 -0.408 -1.150; H 1.309 -1.772 -1.258"}}, {"species": "CpH", "name": "cyclopentadiene", "formula": "C5H6", "smiles": "C1=CCC=C1", "spin": "singlet"}], "run_times": ["search over shapes, conformers and spins, with the learned potential OrbMol-v2, 4 runs (2 to 29 atoms): 10 to 211 s each on 4 vCPUs (AMD EPYC, Intel Xeon).", "PBE0-D3(BJ) relaxations and vibrations, in the DFT code (29 atoms): 132 s on 16 vCPUs (AMD EPYC).", "single points in four functionals, with PBE0's charges and bond orders, in the DFT code, 2 runs (29 to 31 atoms): 183 to 200 s each on 16 vCPUs (AMD EPYC).", "PBE0-D3(BJ) relaxations and vibrations, in the DFT code, 2 runs (2 to 11 atoms): 3 to 23 s each on 4 vCPUs (AMD EPYC).", "single points in four functionals, with PBE0's charges and bond orders, in the DFT code, 2 runs (2 to 11 atoms): 10 to 40 s each on 4 vCPUs (AMD EPYC).", "PBE0-D3(BJ) relaxations and vibrations, in the DFT code (20 atoms): 150 s on 8 vCPUs (AMD EPYC).", "single points in four functionals, with PBE0's charges and bond orders, in the DFT code (20 atoms): 88 s on 8 vCPUs (AMD EPYC).", "CCSD(T) in a triple-zeta basis, and MP2 in a quadruple-zeta one, in the DFT code, 2 runs (29 to 31 atoms): 60 to 75 s each on one H200.", "CCSD(T) in a triple-zeta basis, and MP2 in a quadruple-zeta one, in the DFT code (2 atoms): 3 s on 4 vCPUs (AMD EPYC).", "CCSD(T) in a triple-zeta basis, and MP2 in a quadruple-zeta one, in the DFT code (20 atoms): 379 s on 16 vCPUs (AMD EPYC).", "CCSD(T) in a triple-zeta basis, and MP2 in a quadruple-zeta one, in the DFT code (11 atoms): 24 s on 8 vCPUs (AMD EPYC).", "search for the saddle point, with the learned potential OrbMol-v2 (31 atoms): 1,317 s on 4 vCPUs (AMD EPYC).", "PBE0-D3(BJ) saddle search and vibrations, in the DFT code (31 atoms): 156 s on 16 vCPUs (AMD EPYC)."]}